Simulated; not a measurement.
{"formula": "Pb3V2O8", "space_group": "R-3m", "property": "band gap", "method": {"name": "HSE06, without phonons or spin–orbit coupling, but for the values that name the coupling", "program": "dft"}, "notes": ["HSE06's band edges were sought on its k-mesh, at points where the ground state's bands lie at or near their edges, and where its own levels pointed to a narrower gap. So a place that symmetry doesn't fix is usually taken from those bands, and is only rough.", "The change that spin–orbit coupling makes to the gap is from HSE06 made self-consistent with it.", "Coordinates of k are in the reciprocal axes of the conventional cell.", "The remaining notes are on the crystal's structure and ground state.", "A real form can lie above another if it is made at high pressure or temperature. DFT can also misrank two forms, as r²SCAN puts rutile above anatase, and hcp Co above bcc."], "caution": "The crystal's structure or ground state is in some doubt; see the notes after the results.", "values": {"band_gap_eV": 4.31, "gap_type": "indirect", "valence_top_at": "zone-boundary point k = (0, 0.5, 1)", "conduction_bottom_at": "near k = (0.17, 0.17, 0)", "least_direct_gap_eV": 4.35, "least_direct_gap_at": "zone-boundary point k = (0, 0.5, 1)", "band_gap_with_spin_orbit_eV": 4.01, "least_direct_gap_with_spin_orbit_eV": 4.06}, "structure": {"cell": {"a": 5.7, "c": 20.129}, "sites": [["Pb", "3a", 0, 0, 0], ["Pb", "6c", 0, 0, 0.2015], ["V", "6c", 0, 0, 0.4047], ["O", "6c", 0, 0, 0.3208], ["O", "18h", 0.1643, 0.8357, 0.5669]], "relaxed_in": "r²SCAN", "starting_structure": "a calculated one from the Materials Project"}, "ground_state": {"method": "r²SCAN", "program": "dft", "energy_above_hull_meV_per_atom": 22, "band_gap_eV": 3.35, "band_gap_with_spin_orbit_eV": 3.11, "magnetic_order": "none"}, "notes_on_the_results": {"notes": ["The remaining notes are on the crystal's structure and ground state.", "The crystal lies 22 meV per atom above another structure of this formula, one from the Materials Project in space group P2_1/c."], "on_the_method": {"known_error": "In our tests on 35 oxides of early transition metals to which it gave over 4 eV, HSE06's gap was always wider than the measured one, mostly an edge of absorption, by 1.0 eV on average."}}, "run_times": {"this_property": ["HSE06 single point with band energies, 2 runs (13 atoms): 14 s (25 k-points, bands at 4 k-points) and 22 s (36 k-points, bands at 5 k-points) on 16 vCPUs (AMD EPYC).", "HSE06+SOC single point with band energies (13 atoms, 25 k-points, bands at 4 k-points): 83 s on 16 vCPUs (AMD EPYC).", "Together these used 32 vCPU-minutes."]}}